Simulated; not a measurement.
{"material": "amorphous SiO₂/largely crystalline HfO₂ with an oxide layer of 75% B and 25% Li", "family": "dipole layers between amorphous silica and largely crystalline hafnia", "design": {"dopant": "Li", "codopant": "B", "share": 75}, "added_cations_1e14_per_cm2": {"B": 5.44, "Li": 1.81}, "method": "Learned potentials made this structure. NEP89 quenched the two films, and PET-MAD relaxed them, and then, with every mass set to 25 u, melted the middle of the stack at 5000 K, held it at 3200 K for 4.5 ps, cooled it to 1400 K in 9 ps and then to 100 K, and relaxed it. r²SCAN at 500 eV (PAW, Γ point, dipole correction) then relaxed it for up to 12 steps, towards 0.12 eV/Å. Atoms tagged 0 stayed where the potentials put them, and those tagged 2 moved as one body. The undoped stacks' and crystalline oxides' values were calculated beforehand in the DFT code, with the same PAW files. A threshold shift is the vacuum step of a blank, which is the same stack with a layer of HfO₂, less this stack's.", "check_against_measurements": "This method missed its check: for six elements, differences between mean shifts were 0.32 V off, where 0.25 was allowed and predicting no change gives 0.44. That supports a large change's direction, and not its size. The other quantities are unchecked. No measured shift was compared for B. No measured shift was compared for Li.", "limits": "There is no silicon channel, gate metal or fixed charge, and the layer was put at the interface by hand. The potentials have no explicit long-range electrostatics. PET-MAD's energies favour large dipoles more than r²SCAN's do, so it probably exaggerates differences between layers. The slab's free faces can set its gap. The melt's height is fixed by an assumed volume for each oxide, which the added thickness mostly repeats.", "note": "This is one small glass. Its step scatters from glass to glass by 0.6 to 1.2 V, depending on the layer, so only the mean of many is a prediction. A state's shares are as the DFT code divides it among the atoms, and another division would give other shares.", "zero_of_the_shifts": "The blank only adds HfO₂ to HfO₂, which should shift nothing, yet its vacuum step lies 0.26 ± 0.05 V from that of the stack with no layer, for an unknown cause. So the zero of these shifts is unsure by about that much, and those from the blank were mostly more negative than the measured ones.", "threshold_shift_of_all_cells_V": {"mean": -0.619, "standard_error": 0.096, "cells": 128, "mean_from_the_stack_with_no_layer": -0.355}, "r2SCAN": {"vacuum_step_hafnia_less_silica_eV": -1.529, "slab_gap_eV": 4.287, "highest_filled_state_shares": {"O": 0.95, "Si": 0.01, "Hf": 0.02, "Li": 0.01, "B": 0.0}, "lowest_empty_state_shares": {"O": 0.39, "Si": 0.0, "Hf": 0.6, "Li": 0.0, "B": 0.0}, "threshold_shift_V": 0.553, "largest_force_left_eV_per_angstrom": 0.077, "dopants": {"B": {"effective_coordination_number": 2.96, "oxygen_bond_angstrom": 1.371, "share_of_its_oxygens_on_Si": 0.19, "share_of_its_oxygens_on_Hf": 0.69}, "Li": {"effective_coordination_number": 3.08, "oxygen_bond_angstrom": 1.985, "share_of_its_oxygens_on_Si": 0.14, "share_of_its_oxygens_on_Hf": 0.86}}, "Si_O_Si_bridges": 45, "oxygens_on_one_Si": 6, "O_O_bonds": 0}, "structure_from_the_learned_potentials": {"cell_angstrom": [10.5, 10.5, 29.0], "elements": "O O O O O O Si O Si Si Si O O O O O Si Si Si O O O O O O Si Si Si O O O Si O O O O Si O O O O Si O O O O Si Si O O Si Si O O Si O O O O O Si Si Si Si O O O Si O O O Si O O Hf O O Hf O Hf O O O Hf O Hf O O O O Hf O Hf Hf Hf Hf O O O O O O Hf O O O Hf O Hf O O O O Hf O O Hf Hf O O O Hf O O Hf O Hf O O O Hf Hf O O O Hf Hf O O O O Hf O O Li O B B O O O O O O Li B O B B B O O", "tags": "101110011011010001010010011000100001011110010000100011110011111001010101211122122221221112212111211211222111121122221212211221122111221221112221111111111111111111", "positions_angstrom": [[7.937, 2.526, 10.303], [5.072, 6.774, 6.784], [2.312, 8.582, 12.042], [8.098, 4.476, 12.077], [10.458, 9.132, 12.854], [7.881, 7.636, 6.446], [1.552, 8.604, 6.789], [5.852, 8.822, 10.92], [3.225, 5.784, 9.996], [4.148, 9.952, 6.621], [7.051, 9.765, 11.418], [8.725, 7.811, 14.494], [2.979, 3.093, 6.691], [3.609, 2.393, 12.6], [3.766, 5.393, 8.513], [9.77, 1.144, 8.878], [4.413, 2.364, 6.922], [3.229, 8.802, 13.383], [8.202, 1.289, 9.282], [3.361, 4.418, 10.865], [1.189, 4.68, 8.272], [5.832, 3.13, 6.614], [1.681, 0.6, 12.254], [2.469, 7.542, 7.653], [9.342, 5.638, 5.725], [9.21, 8.091, 12.986], [3.295, 0.872, 12.17], [9.357, 4.074, 6.172], [6.7, 7.83, 8.638], [0.802, 9.751, 7.652], [1.627, 6.275, 10.013], [0.252, 5.694, 9.133], [4.373, 0.968, 6.074], [9.897, 6.681, 8.133], [2.63, 5.498, 6.19], [7.202, 6.455, 10.694], [3.447, 0.871, 9.075], [0.524, 8.666, 16.186], [0.61, 9.818, 10.256], [5.763, 3.367, 11.525], [9.474, 6.686, 12.221], [7.42, 2.819, 6.894], [1.883, 1.278, 8.892], [4.501, 6.81, 10.346], [0.444, 3.66, 6.084], [4.423, 2.023, 8.51], [1.805, 4.212, 6.816], [0.62, 0.262, 8.892], [6.634, 0.198, 12.684], [3.784, 10.035, 8.214], [9.432, 7.019, 6.593], [6.34, 7.835, 7.06], [3.999, 10.233, 13.118], [9.628, 5.188, 10.147], [6.016, 7.419, 10.113], [4.089, 5.556, 15.618], [8.34, 2.939, 5.486], [7.462, 1.465, 7.827], [4.164, 7.536, 13.682], [3.779, 0.644, 10.635], [4.276, 3.769, 12.034], [8.571, 5.762, 11.25], [4.712, 6.068, 14.186], [3.541, 6.37, 7.238], [8.438, 3.956, 7.57], [8.132, 8.793, 12.041], [2.795, 9.296, 5.916], [7.35, 3.112, 11.705], [5.598, 9.187, 6.496], [7.646, 0.014, 10.106], [0.24, 7.899, 6.049], [1.084, 9.64, 11.802], [7.79, 3.191, 21.496], [0.748, 0.884, 16.211], [4.984, 8.646, 17.818], [3.107, 1.29, 16.01], [7.789, 10.192, 21.497], [3.951, 1.438, 21.993], [1.423, 1.5, 19.193], [1.286, 6.687, 23.088], [7.833, 1.44, 23.453], [10.318, 6.689, 21.694], [10.317, 3.188, 21.696], [5.083, 4.901, 17.511], [2.58, 4.937, 23.464], [1.286, 3.187, 23.089], [8.689, 6.921, 17.546], [4.292, 4.886, 13.172], [5.082, 2.996, 18.46], [7.833, 4.939, 23.451], [6.54, 3.186, 23.083], [3.754, 8.535, 19.808], [9.203, 4.938, 21.981], [2.614, 6.854, 19.339], [2.674, 3.224, 19.232], [9.283, 1.038, 16.185], [0.14, 1.437, 23.509], [8.883, 4.941, 19.793], [3.963, 6.888, 17.814], [5.394, 1.436, 23.514], [8.945, 2.519, 17.494], [2.295, 9.156, 14.682], [1.286, 10.186, 23.089], [0.139, 4.938, 23.51], [2.54, 6.691, 21.507], [3.057, 4.16, 17.464], [10.216, 8.22, 17.898], [6.558, 8.59, 19.042], [7.836, 10.22, 19.36], [10.316, 10.187, 21.698], [4.95, 10.225, 16.307], [3.982, 1.41, 19.773], [5.064, 10.187, 21.701], [6.54, 6.686, 23.082], [2.58, 1.44, 23.465], [5.393, 8.436, 23.514], [1.902, 5.406, 16.318], [9.203, 1.438, 21.981], [1.7, 6.923, 15.083], [2.538, 3.192, 21.506], [7.791, 6.691, 21.496], [7.732, 6.649, 19.37], [1.21, 6.53, 17.859], [2.581, 8.44, 23.463], [3.952, 8.437, 21.991], [6.214, 8.008, 16.357], [9.671, 3.147, 19.232], [5.393, 4.937, 23.514], [7.832, 8.439, 23.451], [6.83, 4.928, 16.485], [2.293, 10.286, 19.45], [7.482, 6.724, 15.684], [0.139, 8.436, 23.511], [5.064, 3.187, 21.701], [0.888, 4.013, 19.039], [6.54, 10.186, 23.083], [9.204, 8.437, 21.981], [1.539, 2.965, 15.396], [6.22, 0.891, 18.974], [8.978, 10.009, 17.635], [5.064, 6.686, 21.7], [3.951, 4.937, 21.993], [2.538, 10.193, 21.507], [6.085, 5.772, 18.968], [8.417, 3.851, 16.2], [7.807, 0.566, 14.758], [1.791, 1.667, 15.869], [1.479, 8.242, 15.311], [1.174, 8.644, 19.28], [9.073, 1.322, 19.92], [9.002, 8.422, 19.81], [3.474, 5.045, 19.885], [6.308, 6.243, 14.166], [7.715, 2.226, 13.023], [6.271, 9.723, 15.097], [5.197, 1.777, 19.048], [9.646, 2.678, 15.006], [3.718, 0.204, 16.573], [7.416, 1.0, 13.513], [0.2, 3.434, 15.343], [3.19, 9.991, 17.664], [0.061, 4.705, 15.807]]}, "structure_after_r2SCAN": {"cell_angstrom": [10.5, 10.5, 29.0], "elements": "O O O O O O Si O Si Si Si O O O O O Si Si Si O O O O O O Si Si Si O O O Si O O O O Si O O O O Si O O O O Si Si O O Si Si O O Si O O O O O Si Si Si Si O O O Si O O O Si O O Hf O O Hf O Hf O O O Hf O Hf O O O O Hf O Hf Hf Hf Hf O O O O O O Hf O O O Hf O Hf O O O O Hf O O Hf Hf O O O Hf O O Hf O Hf O O O Hf Hf O O O Hf Hf O O O O Hf O O Li O B B O O O O O O Li B O B B B O O", "tags": "101110011011010001010010011000100001011110010000100011110011111001010101211122122221221112212111211211222111121122221212211221122111221221112221111111111111111111", "positions_angstrom": [[7.979, 2.55, 10.273], [5.072, 6.774, 6.784], [2.47, 8.682, 11.957], [8.105, 4.471, 12.075], [10.62, 9.113, 12.828], [7.881, 7.636, 6.446], [1.552, 8.604, 6.789], [5.935, 8.755, 10.998], [3.214, 5.822, 9.982], [4.148, 9.952, 6.621], [7.161, 9.708, 11.381], [8.738, 8.033, 14.338], [2.979, 3.093, 6.691], [3.671, 2.48, 12.576], [3.766, 5.393, 8.513], [9.77, 1.144, 8.878], [4.413, 2.364, 6.922], [3.382, 8.922, 13.297], [8.202, 1.289, 9.282], [3.314, 4.47, 10.867], [1.189, 4.68, 8.272], [5.832, 3.13, 6.614], [1.755, 0.662, 12.246], [2.469, 7.542, 7.653], [9.342, 5.638, 5.725], [9.325, 8.134, 12.855], [3.364, 0.962, 12.146], [9.357, 4.074, 6.172], [6.7, 7.83, 8.638], [0.802, 9.751, 7.652], [1.618, 6.312, 9.989], [0.252, 5.694, 9.133], [4.373, 0.968, 6.074], [9.897, 6.681, 8.133], [2.63, 5.498, 6.19], [7.23, 6.424, 10.673], [3.447, 0.871, 9.075], [0.581, 8.992, 15.99], [0.652, 9.84, 10.256], [5.756, 3.448, 11.359], [9.514, 6.649, 12.236], [7.42, 2.819, 6.894], [1.883, 1.278, 8.892], [4.512, 6.824, 10.324], [0.444, 3.66, 6.084], [4.423, 2.023, 8.51], [1.805, 4.212, 6.816], [0.62, 0.262, 8.892], [6.852, 0.009, 12.763], [3.784, 10.035, 8.214], [9.432, 7.019, 6.593], [6.34, 7.835, 7.06], [4.152, 10.349, 13.042], [9.641, 5.17, 10.145], [6.042, 7.394, 10.116], [4.179, 5.75, 15.499], [8.34, 2.939, 5.486], [7.462, 1.465, 7.827], [4.293, 7.647, 13.567], [3.823, 0.686, 10.619], [4.309, 3.85, 11.976], [8.597, 5.751, 11.252], [4.848, 6.192, 14.07], [3.541, 6.37, 7.238], [8.438, 3.956, 7.57], [8.425, 8.818, 11.715], [2.795, 9.296, 5.916], [7.32, 3.153, 11.625], [5.598, 9.187, 6.496], [7.552, 0.056, 10.068], [0.24, 7.899, 6.049], [1.199, 9.691, 11.773], [7.864, 3.686, 21.289], [0.951, 1.267, 16.055], [5.07, 9.008, 17.582], [3.291, 1.671, 15.726], [7.864, 10.687, 21.29], [4.026, 1.932, 21.786], [1.556, 1.833, 19.02], [1.36, 7.181, 22.881], [7.908, 1.934, 23.246], [10.392, 7.183, 21.487], [10.392, 3.683, 21.489], [5.151, 5.24, 17.387], [2.655, 5.432, 23.257], [1.361, 3.681, 22.882], [8.744, 7.331, 17.383], [4.429, 4.982, 13.089], [5.438, 3.447, 18.266], [7.908, 5.433, 23.244], [6.615, 3.68, 22.876], [3.883, 8.972, 19.6], [9.278, 5.432, 21.774], [2.687, 7.298, 19.12], [2.526, 3.633, 19.114], [9.473, 1.33, 16.004], [0.214, 1.931, 23.302], [8.868, 5.474, 19.603], [3.928, 7.325, 17.55], [5.468, 1.93, 23.307], [8.876, 2.828, 17.187], [2.468, 9.344, 14.589], [1.361, 10.68, 22.882], [0.214, 5.433, 23.303], [2.614, 7.185, 21.3], [3.108, 4.435, 17.372], [10.31, 8.579, 17.73], [6.665, 9.061, 18.792], [7.938, 10.67, 19.151], [10.39, 10.681, 21.49], [5.107, 10.562, 16.048], [4.096, 1.962, 19.547], [5.139, 10.681, 21.494], [6.615, 7.18, 22.875], [2.655, 1.935, 23.258], [5.468, 8.93, 23.307], [1.937, 5.658, 16.195], [9.278, 1.932, 21.774], [1.718, 7.164, 14.968], [2.613, 3.686, 21.299], [7.865, 7.185, 21.289], [7.746, 7.169, 19.184], [1.231, 6.841, 17.731], [2.656, 8.934, 23.256], [4.027, 8.931, 21.784], [6.257, 8.259, 16.147], [9.403, 3.646, 18.918], [5.468, 5.431, 23.307], [7.907, 8.933, 23.244], [6.926, 5.202, 16.397], [2.46, 10.675, 19.223], [7.566, 6.969, 15.578], [0.214, 8.93, 23.304], [5.139, 3.681, 21.494], [0.716, 4.268, 18.738], [6.615, 10.68, 22.876], [9.278, 8.931, 21.774], [1.664, 3.36, 15.211], [6.301, 1.282, 18.805], [9.15, 10.395, 17.485], [5.139, 7.18, 21.492], [4.026, 5.431, 21.786], [2.613, 10.687, 21.3], [6.077, 6.352, 18.734], [8.218, 3.943, 15.748], [7.995, 0.713, 14.709], [1.97, 2.058, 15.664], [1.559, 8.495, 15.177], [1.303, 9.059, 19.053], [9.118, 1.826, 19.702], [9.094, 8.877, 19.627], [3.485, 5.482, 19.676], [6.441, 6.367, 14.048], [7.553, 2.241, 12.941], [6.38, 9.862, 14.883], [5.336, 2.24, 18.858], [9.791, 2.939, 14.744], [3.895, 0.589, 16.315], [7.509, 1.005, 13.47], [0.284, 3.754, 15.134], [3.361, 10.426, 17.436], [0.089, 5.007, 15.622]]}, "run_times": ["melt and quench of 2 cells with the learned potential PET-MAD, 64 runs (162 atoms): 2,270 to 5,914 s each on 4 vCPUs (AMD EPYC, Intel Xeon).", "r²SCAN relaxation, 128 runs (162 atoms): 100 to 643 s each on 16 vCPUs (AMD EPYC, Intel Xeon).", "HSE06 single point, 4 runs (162 atoms): 391 to 588 s each on 16 vCPUs (AMD EPYC)."]}